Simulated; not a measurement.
{"formula": "LaY4Au5", "space_group": "P4/mmm", "property": "relaxed structure and formation energy", "method": {"name": "r²SCAN", "program": "our DFT code", "known_error": "On alloys and other crystals with few anions or none in our tests, it missed measured formation enthalpies by 0.05 eV per atom and volumes by 1.5% on average. Its competing phases and elements may have used any of our builds. Put on one zero, their energies agreed within 0.13 meV per atom in nine of ten, but about one magnetic run in fifty ended in another state."}, "notes": ["A learned potential took the relaxation's first steps, and DFT finished it. No distortion of lower symmetry was looked for, except any that an order of spins or orbitals brings, so the crystal may be unstable against one.", "The values with spin–orbit coupling rest on a further run, with no atom moved. All the others leave it out. In our tests on six compounds, our DFT code and VASP differed by 0.01 eV per atom on average in the coupling's effect on the formation energy.", "The hull is built from a list of measured and predicted phases of these elements, in the same method. Most of those were relaxed by a learned potential and then loosely by DFT, which in a few left the potential's cell as it was.", "In our tests the cohesive energies of 22 transition metals missed by 0.4 eV per atom on average, and a compound carries its elements' errors in proportion.", "The states at the Fermi level are averaged over about 0.1 eV.", "A label such as Y1 counts that element's sites, in the structure's order.", "The formation energy is relative to double hcp La, hcp Y (ferromagnetic in r²SCAN, unlike the real metal; the moments lower that metal by about 40 meV per Y atom) and fcc Au.", "Our list of phases has no other structure of this formula, so none was compared."], "values": {"formation_energy_eV_per_atom": -0.899, "energy_above_hull_meV_per_atom": 47, "cohesive_energy_eV_per_atom": 4.65, "band_gap_eV": 0.0, "states_at_fermi_level_per_eV_per_atom": 0.57, "unenhanced_sommerfeld_coefficient_mJ_per_K2_per_mol_of_atoms": 1.34, "density_g_per_cm3": 10.35, "volume_Å3_per_atom": 23.74, "magnetic_order": "none", "formation_energy_with_spin_orbit_eV_per_atom": -0.926, "band_gap_with_spin_orbit_eV": 0.0, "states_at_fermi_level_with_spin_orbit_per_eV_per_atom": 0.52, "dimensions_of_bonding": 3, "is_polar": false, "nearest_neighbours_Å": {"Y–Au": 3.05, "La–Au": 3.3}, "neighbours": {"La": "8 Au at 3.30 Å, 4 La at 3.61 Å and 2 Y at 3.75 Å", "Y1": "8 Au (4 at 3.05 and 4 at 3.11 Å), 5 Y (1 at 3.56 and 4 at 3.61 Å) and 1 La at 3.75 Å", "Y2": "8 Au (4 at 3.11 and 4 at 3.12 Å) and 6 Y (1 at 3.55, 1 at 3.56 and 4 at 3.61 Å)", "Au1": "8 Y at 3.11 Å and 6 Au (2 at 3.56 and 4 at 3.61 Å)", "Au2": "4 Y at 3.05 Å, 4 La at 3.30 Å and 5 Au (1 at 3.43 and 4 at 3.61 Å)", "Au3": "8 Y (4 at 3.11 and 4 at 3.12 Å) and 6 Au (1 at 3.43, 1 at 3.56 and 4 at 3.61 Å)"}, "lowest_mixture_of_other_formulas": [{"formula": "YAu", "space_group": "Cmcm", "share_of_atoms": 0.8, "formation_energy_eV_per_atom": -0.957, "structure_is_from": "the Materials Project"}, {"formula": "LaAu", "space_group": "Cmcm", "share_of_atoms": 0.2, "formation_energy_eV_per_atom": -0.9, "structure_is_from": "the Materials Project"}], "energy_above_that_mixture_meV_per_atom": 47}, "structure": {"cell": {"a": 3.614, "c": 18.171}, "sites": [["La", "1a", 0, 0, 0], ["Y", "2g", 0, 0, 0.2066], ["Y", "2g", 0, 0, 0.4023], ["Au", "1d", 0.5, 0.5, 0.5], ["Au", "2h", 0.5, 0.5, 0.1152], ["Au", "2h", 0.5, 0.5, 0.3039]], "relaxed_in": "r²SCAN", "before_relaxation": {"source": "a calculated one from the Alexandria database", "space_group": "P4/mmm", "cell": {"a": 3.608, "c": 18.525}, "sites": [["La", "1a", 0, 0, 0], ["Y", "2g", 0, 0, 0.2056], ["Y", "2g", 0, 0, 0.4018], ["Au", "1d", 0.5, 0.5, 0.5], ["Au", "2h", 0.5, 0.5, 0.1134], ["Au", "2h", 0.5, 0.5, 0.3041]]}}, "notes_on_the_results": {"notes": ["No lower state came from starting with parallel or opposed spins."]}, "run_times": {"relaxation_and_ground_state": ["The learned potential PET-MAD, first guess at the structure, which DFT may not use (10 atoms): 11 s on 4 vCPUs (AMD EPYC).", "Our DFT code, r²SCAN single point, 9 runs: from 10 s (10 atoms, 128 k-points, light settings) to 35 s (20 atoms, 64 k-points, spin-polarised, light settings) on 4 vCPUs (AMD EPYC), summing to 2.6 min.", "Our DFT code, r²SCAN single point, 3 runs (20 atoms, spin-polarised, light settings): from 13 s (81 k-points) to 28 s (64 k-points) on 16 vCPUs (AMD EPYC), summing to 59 s.", "Our DFT code, r²SCAN relaxation, 2 runs (10 atoms): 12 s (162 k-points, 5 steps) and 13 s (392 k-points, 4 steps) on 16 vCPUs (AMD EPYC).", "Our DFT code, r²SCAN single point with band energies (10 atoms, 256 k-points, bands at 124 k-points): 14 s on 16 vCPUs (AMD EPYC).", "Our DFT code, r²SCAN single point with density of states (10 atoms, 98 k-points, 784-point k-mesh for the density of states): 26 s on 4 vCPUs (AMD EPYC).", "Our DFT code, r²SCAN+SOC single point with density of states (10 atoms, 98 k-points, 784-point k-mesh for the density of states): 28 s on 16 vCPUs (AMD EPYC).", "Together these used 46 vCPU-minutes."]}}